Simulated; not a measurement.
{"formula": "GdPd2Al3", "space_group": "P6/mmm", "property": "Bader charges", "method": {"name": "r²SCAN, with Bader's analysis of the density", "program": "our DFT code", "known_error": "In our tests on over 100 crystals, our DFT code's and VASP's mean charges of an element differed by 0.01 e in the median, and by about 0.3 e at most, in perchlorates, where our DFT code's match a calculation with all the electrons."}, "notes": ["A Bader charge is not an oxidation state: in a salt it's usually smaller, and in an alloy it also counts how the atoms share the space.", "Our own script averages the atoms' charges, and gives any maximum of the density on a bond between two like atoms of a non-metal or metalloid to those atoms.", "Electrons between the atoms, as in an electride, count as an atom's unless the density has a maximum there.", "The remaining notes are on the crystal's structure and ground state.", "r²SCAN can choose the wrong magnetic order in a metal."], "caution": "The crystal's structure or ground state is in some doubt; see the notes after the results.", "structure": {"cell": {"a": 5.386, "c": 4.212}, "sites": [["Gd", "1a", 0, 0, 0], ["Pd", "2c", "1/3", "2/3", 0], ["Al", "3g", 0.5, 0, 0.5]], "relaxed_in": "r²SCAN", "starting_structure": "a measured one from the Crystallography Open Database"}, "values": {"mean_charges_e": {"Gd": 1.59, "Pd": -2.29, "Al": 1.0}, "mean_basin_volumes_Å3": {"Gd": 18.0, "Pd": 25.6, "Al": 12.2}}, "ground_state": {"method": "r²SCAN", "program": "our DFT code", "energy_above_hull_meV_per_atom": 0, "magnetic_order": "antiferromagnetic", "kind_of_order_is_decided_in_this_method": false}, "notes_on_the_results": {"notes": ["The remaining notes are on the crystal's structure and ground state.", "The magnetic order is undecided, since the lowest states are too close to rank with confidence."]}, "run_times": {"this_property": ["Our DFT code, r²SCAN single point with Bader charges (12 atoms, 600 k-points, spin-polarised): 40 s on 16 vCPUs (AMD EPYC)."]}}